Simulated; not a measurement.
{"formula": "RbAg3Cd(CN)6", "space_group": "P312", "property": "relaxed structure and formation energy", "method": {"name": "r²SCAN", "program": "dft", "known_error": "On compounds other than oxides and halides in our tests, it missed measured formation enthalpies by 0.06 eV per atom and volumes by 1.6% on average. Its competing phases and elements may have used any of our builds. Put on one zero, their energies agreed within 0.13 meV per atom in nine of ten, but about one magnetic run in fifty ended in another state."}, "notes": ["A learned potential took the relaxation's first steps, and DFT finished it. No distortion of lower symmetry was looked for, except any that an order of spins or orbitals brings, so the crystal may be unstable against one.", "The hull is built from a list of measured and predicted phases of these elements, in the same method. Most of those were relaxed by a learned potential and then loosely by DFT, which in a few left the potential's cell as it was.", "In our tests the cohesive energies of 22 transition metals missed by 0.4 eV per atom on average, and a compound carries its elements' errors in proportion.", "Our list of phases has no other structure of this formula, so none was compared.", "The gap in r²SCAN is typically 20 to 30% too narrow, by our tests."], "structure": {"cell": {"a": 7.054, "c": 8.305}, "sites": [["Rb", "1a", 0, 0, 0], ["Ag", "3k", 0.8179, 0.1821, 0.5], ["Cd", "1c", "1/3", "2/3", 0], ["C", "6l", 0.3496, 0.0219, 0.7085], ["N", "6l", 0.0708, 0.4073, 0.8271]], "relaxed_in": "r²SCAN", "before_relaxation": {"source": "a calculated one from the Materials Project", "space_group": "P312", "cell": {"a": 7.286, "c": 8.278}, "sites": [["Rb", "1a", 0, 0, 0], ["Ag", "3k", 0.8237, 0.1763, 0.5], ["Cd", "1c", "1/3", "2/3", 0], ["C", "6l", 0.343, 0.0172, 0.7076], ["N", "6l", 0.0753, 0.4082, 0.8262]]}}, "values": {"formation_energy_eV_per_atom": 0.209, "energy_above_hull_meV_per_atom": 313, "cohesive_energy_eV_per_atom": 4.78, "band_gap_eV": 2.9, "gap_is_direct": true, "least_direct_gap_eV": 2.9, "density_g_per_cm3": 3.14, "volume_Å3_per_atom": 21.05, "magnetic_order": "none", "dimensions_of_bonding": 3, "is_polar": false, "nearest_neighbours_Å": {"C–N": 1.16, "Ag–C": 2.04, "Cd–N": 2.33, "Rb–N": 3.02}, "neighbours": {"Rb": "6 N at 3.02 Å and 6 C at 3.40 Å", "Ag": "2 C at 2.04 Å (175° apart) and 2 Ag at 3.20 Å", "Cd": "6 N at 2.33 Å [CdN₆ octahedron, angles 86 to 95°]", "C": "1 N at 1.16 Å, 1 Ag at 2.04 Å (N–C–Ag 179°) and 1 Rb at 3.40 Å", "N": "1 C at 1.16 Å, 1 Cd at 2.33 Å (C–N–Cd 159°) and 1 Rb at 3.02 Å"}, "lowest_mixture_of_other_formulas": [{"formula": "RbC2N3", "space_group": "P2_1/c", "share_of_atoms": 0.353, "formation_energy_eV_per_atom": -0.251, "structure_is_from": "the Materials Project"}, {"formula": "Ag3Cd", "space_group": "Pm-3m", "share_of_atoms": 0.235, "formation_energy_eV_per_atom": -0.054, "structure_is_from": "the Materials Project"}, {"formula": "C", "share_of_atoms": 0.235}, {"formula": "N2", "space_group": "Pa-3", "share_of_atoms": 0.176, "formation_energy_eV_per_atom": -0.016, "structure_is_from": "the Materials Project"}], "energy_above_that_mixture_meV_per_atom": 313}, "notes_on_the_results": {"notes": ["The formation energy is relative to bcc Rb, fcc Ag, hcp Cd, graphite and N₂ molecules.", "The relaxed crystal is itself among the listed phases, one from the Materials Project, and the Materials Project or the COD lists a sample in its space group.", "No moments survive from a start with parallel spins.", "The band gap is direct, at Γ."]}, "run_times": {"relaxation_and_ground_state": ["r²SCAN single point, 2 runs (17 atoms): 21 s (48 k-points, spin-polarised) and 22 s (150 k-points) on 4 vCPUs (AMD EPYC).", "r²SCAN relaxation (17 atoms, 48 k-points, 7 steps): 16 s on 16 vCPUs (AMD EPYC).", "r²SCAN single point with band energies (17 atoms, 48 k-points, bands at 38 k-points): 12 s on 16 vCPUs (AMD EPYC).", "r²SCAN single point with band energies (17 atoms, 48 k-points, bands at 3 k-points): 13 s on 4 vCPUs (AMD EPYC).", "Together these used 11 vCPU-minutes."]}}